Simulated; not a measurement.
{"formula": "BaNp(PO4)2", "space_group": "C2/c", "property": "magnetic ground state among collinear orders", "method": {"name": "r²SCAN", "program": "dft", "known_error": "On compounds of Ce, Yb and the actinides in our tests, it told rightly whether a magnet has a net moment or is an antiferromagnet in 29 of 41, and gave moments to 30 of 43 that have no magnetic order."}, "notes": ["The moments are spins alone, and a site's is that within a sphere whose radius is about 0.4 of its atom's shortest bond.", "The values with spin–orbit coupling rest on a further run, with no atom moved and the spins started along c. All the others leave it out.", "A partly filled 5f shell has several states in r²SCAN, and a calculation can end in one that is up to 0.1 eV per atom above the lowest, with another gap and another ranking of the magnetic orders.", "The moments on neptunium are the spins alone, without the orbital moment, which opposes the spin and is usually as large or larger. The real moments on neptunium, and their order, may be quite different, or they may vanish.", "r²SCAN puts the filled 5f levels of neptunium too high and the empty ones too low, so the real gap may be much wider than r²SCAN's, as it was by 1.5 to 2 eV in our tests of three dioxides.", "With spin–orbit coupling a gap in r²SCAN is usually too narrow, so it needn't be nearer the real one than the gap without."], "caution": "Some of these results are doubtful; see the notes after them.", "structure": {"cell": {"a": 12.659, "b": 5.401, "c": 9.46, "beta": 102.44}, "sites": [["Ba", "4c", 0.25, 0.25, 0], ["Np", "4e", 0, 0.1855, 0.25], ["P", "8f", 0.0874, 0.2615, 0.6107], ["O", "8f", 0.0316, 0.1858, 0.9099], ["O", "8f", 0.1089, 0.4843, 0.1849], ["O", "8f", 0.1218, 0.2809, 0.4639], ["O", "8f", 0.1508, 0.0521, 0.7034]], "relaxed_in": "r²SCAN", "starting_structure": "a calculated one from the Materials Project"}, "values": {"magnetic_order": "antiferromagnetic", "kind_of_order_is_decided_in_this_method": false, "net_moment_μB_per_formula_unit": 0.0, "site_moments_μB": {"Np": [2.66, -2.66]}, "with_spin_orbit": {"sizes_of_spin_moments_μB": {"Np": 2.53}}, "without_it_on_the_same_k_points": {"sizes_of_spin_moments_μB": {"Np": 2.66}}, "list_of_orders": [{"order": "spins opposed in all of the Np–Np pairs at 5.14 Å, none at 5.40 Å and all at 6.88 Å", "energy_meV_per_magnetic_atom": -0.3}, {"order": "the ground state's order (spins opposed in all of the Np–Np pairs at 5.14 Å, none at 5.40 Å and none at 6.88 Å)", "energy_meV_per_magnetic_atom": -0.3}, {"order": "spins opposed in half of the Np–Np pairs at 5.14 Å, none at 5.40 Å and none at 6.88 Å", "energy_meV_per_magnetic_atom": -0.1}, {"order": "spins opposed in half of the Np–Np pairs at 5.14 Å, none at 5.40 Å and all at 6.88 Å", "energy_meV_per_magnetic_atom": -0.1}, {"order": "parallel spins", "energy_meV_per_magnetic_atom": 0}]}, "ground_state": {"method": "r²SCAN", "program": "dft", "energy_above_hull_meV_per_atom": 0}, "notes_on_the_results": {"notes": ["By their coarse meshes of k-points, the list's energies can be several meV off.", "The lowest orders that were compared lie within 1 meV per magnetic atom of each other, so in this method the crystal would order only below about 10 K, if at all, unless other pairs of spins couple more strongly.", "The magnetic order is undecided, since the lowest states are too close to rank with confidence. One of them has a net moment of 3.0 μB per formula unit, and the values are for another. Spins are opposed in all of the Np–Np pairs at 5.14 Å and in none at 5.40 Å. The spins form alternating (001) layers, 4.6 Å apart.", "This is the lowest state found from 11 collinear starts. The list's distances and energies, per Np, are from rougher runs with fewer k-points, on the structure relaxed from parallel spins. With the full k-points, and relaxed only where that promised a gain, this state lies 0.3 meV per Np below parallel spins. Relaxing this order promised next to no gain, so its structure is the one to which the parallel start relaxed. The gap depends on the order: in r²SCAN and on the same k-points, another state, with a net moment of 3.0 μB per formula unit, has a gap that is 0.12 eV narrower. The list leaves out further states, from 0.0 up."]}}